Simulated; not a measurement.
{"formula": "La2AgZn", "space_group": "P4/mmm", "property": "relaxed structure and formation energy", "method": {"name": "r²SCAN", "program": "dft", "known_error": "On alloys and other crystals with few anions or none in our tests, it missed measured formation enthalpies by 0.05 eV per atom and volumes by 1.5% on average. Its competing phases and elements may have used any of our builds. Put on one zero, their energies agreed within 0.13 meV per atom in nine of ten, but about one magnetic run in fifty ended in another state."}, "notes": ["A learned potential took the relaxation's first steps, and DFT finished it. No distortion of lower symmetry was looked for, except any that an order of spins or orbitals brings, so the crystal may be unstable against one.", "The hull is built from a list of measured and predicted phases of these elements, in the same method. Most of those were relaxed by a learned potential and then loosely by DFT, which in a few left the potential's cell as it was.", "In our tests the cohesive energies of 22 transition metals missed by 0.4 eV per atom on average, and a compound carries its elements' errors in proportion.", "The states at the Fermi level are averaged over about 0.1 eV.", "The formation energy is relative to double hcp La, fcc Ag and hcp Zn."], "caution": "Some of these results are doubtful; see the notes after them.", "values": {"formation_energy_eV_per_atom": -0.298, "energy_above_hull_meV_per_atom": 2, "cohesive_energy_eV_per_atom": 3.35, "band_gap_eV": 0.0, "states_at_fermi_level_per_eV_per_atom": 0.93, "unenhanced_sommerfeld_coefficient_mJ_per_K2_per_mol_of_atoms": 2.18, "density_g_per_cm3": 6.92, "volume_Å3_per_atom": 27.05, "magnetic_order": "ferromagnetic", "kind_of_order_is_decided_in_this_method": false, "net_moment_μB_per_formula_unit": 0.33, "dimensions_of_bonding": 3, "is_polar": false, "nearest_neighbours_Å": {"La–Zn": 3.23, "La–Ag": 3.32}, "neighbours": {"La": "4 Zn at 3.23 Å, 4 Ag at 3.32 Å and 6 La (1 at 3.59, 4 at 3.81 and 1 at 3.88 Å)", "Ag": "8 La at 3.32 Å", "Zn": "8 La at 3.23 Å [cube]"}, "shortest_distances_of_other_pairs_Å": {"Ag–Zn": 3.73, "Ag–Ag": 3.81, "Zn–Zn": 3.81}, "lowest_mixture_of_other_formulas": [{"formula": "La3AgZn2", "space_group": "P4/mmm", "share_of_atoms": 0.75, "formation_energy_eV_per_atom": -0.312, "structure_is_from": "Alexandria"}, {"formula": "LaAg", "space_group": "Pnma", "share_of_atoms": 0.25, "formation_energy_eV_per_atom": -0.268, "structure_is_by_analogy": true}], "energy_above_that_mixture_meV_per_atom": 2}, "structure": {"cell": {"a": 3.807, "c": 7.463}, "sites": [["La", "2g", 0, 0, 0.2597], ["Ag", "1c", 0.5, 0.5, 0], ["Zn", "1d", 0.5, 0.5, 0.5]], "relaxed_in": "r²SCAN", "before_relaxation": {"source": "a calculated one from the Alexandria database", "space_group": "P4/mmm", "cell": {"a": 3.849, "c": 7.348}, "sites": [["La", "2g", 0, 0, 0.2602], ["Ag", "1c", 0.5, 0.5, 0], ["Zn", "1d", 0.5, 0.5, 0.5]]}}, "notes_on_the_results": {"notes": ["Its moments are too faint for the states to be ranked, so the kind of order isn't decided.", "Learned potentials relaxed some other structures of this formula and put them higher, and DFT didn't calculate them, so one may still be lower. The nearest is in space group Fm-3m, and is estimated to lie about 15 meV per atom higher.", "The relaxed crystal is itself among the listed phases, one built by analogy with a form of Tb₂AgZn.", "DFT often gives a metal weak moments that the real one lacks, so this one's may not be real."]}, "run_times": {"relaxation_and_ground_state": ["The learned potential PET-MAD, first guess at the structure, which DFT may not use (4 atoms): 15 s on 4 vCPUs (AMD EPYC).", "r²SCAN single point, 10 runs: from 5 s (4 atoms, 294 k-points, light settings) to 41 s (8 atoms, 196 k-points, spin-polarised, light settings) on 4 vCPUs (Intel Xeon), summing to 2.9 min.", "r²SCAN relaxation, 2 runs (4 atoms, 384 k-points, spin-polarised): 39 s (6 steps) and 42 s (5 steps) on 4 vCPUs (Intel Xeon).", "r²SCAN relaxation (4 atoms, 1,960 k-points, spin-polarised, 6 steps): 24 s on 16 vCPUs (AMD EPYC).", "r²SCAN single point with band energies (4 atoms, 1,960 k-points, bands at 205 k-points, spin-polarised): 15 s on 16 vCPUs (Intel Xeon).", "Together these used 28 vCPU-minutes."]}}